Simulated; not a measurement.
{"formula": "Mg2HgCdS4", "space_group": "I-42m", "property": "vacancy", "of": {"defect": "Hg vacancy", "charge": 0}, "method": {"name": "r²SCAN supercell, relaxed in a fixed cell", "program": "dft", "known_error": "In 25 pure metals the vacancy's energy was 0.3 eV from the measured one on average and up to 1.1 eV off, and five vacancies other than O's in compounds with a gap were 0.2 to 1.1 eV too low; no alloy or metallic compound was checked, and of magnetic compounds only two oxides, whose O vacancies were 0.3 and 0.9 eV too high."}, "notes": ["It is in a supercell of 64 atoms that repeats every 11.6 Å.", "In the compound the chemical potential of Hg is at most its element's, and wherever it is lower, the vacancy costs less by as much.", "Only the neutral defect was calculated, though in a crystal with a gap a charged one may cost less.", "The values leave out spin–orbit coupling.", "The remaining notes are on the crystal's structure and ground state.", "The gap in r²SCAN is typically 20 to 30% too narrow, by our tests."], "caution": "Some of these results are doubtful; see the notes after them.", "values": {"formation_energy_with_its_atom_put_in_its_element_eV": 3.45, "element_as": "solid Hg (space group R-3m)", "change_of_net_moment_muB": 0.0}, "structure": {"cell": {"a": 5.799, "c": 11.475}, "sites": [["Mg", "4d", 0, 0.5, 0.25], ["Hg", "2a", 0, 0, 0], ["Cd", "2b", 0, 0, 0.5], ["S", "8i", 0.2479, 0.2479, 0.3673]], "relaxed_in": "r²SCAN", "starting_structure": "a calculated one from the Alexandria database"}, "ground_state": {"method": "r²SCAN", "program": "dft", "energy_above_hull_meV_per_atom": 27, "magnetic_order": "none"}, "notes_on_the_results": {"notes": ["With no atom moved, it would take 3.98 eV in a run without spin, and perhaps far less with spin.", "Relaxing moves the nearest atoms: 4 S by 0.11 to 0.58 Å inwards. That counts only the distance from the site, and the whole move is up to 1.01 Å. The only distance that shortens by 0.4 Å or more, to under 3.6 Å, is S–S, from 4.13 to 2.13 Å.", "The crystal's gap in r²SCAN is 2.03 eV, and the vacancy leaves 2.0 electrons in it, about 0.4 eV above the valence band. Further filled levels lie up to about 0.2 eV above the valence band.", "A learned potential (PET-OMat) gave DFT its first guess, and found no other low minimum by pushing the atoms around this vacancy. Two further starting structures for DFT had a new bond between two of the vacancy's anions. One of those gave the lowest form. Also relaxed: the same site from a starting structure with bonded anions, 0.20 eV higher (its largest move is S's 1.06 Å, its shortest new contact is S–S at 2.12 Å and its highest filled level lies about 0.3 eV above the valence band); the same site from its first guess, 0.26 eV higher (its largest move is Cd's 0.09 Å)."]}, "run_times": {"this_property": ["The learned potential PET-OMat, relaxations of a supercell with a vacancy (63 atoms, 1 defect position): 31 s on 16 vCPUs (AMD EPYC).", "r²SCAN relaxation in a fixed cell, 5 runs (9 k-points): from 32 s (63 atoms, 5 steps) to 81 s (64 atoms, 6 steps) on 16 vCPUs, summing to 5.1 min.", "r²SCAN single point, 11 runs (63 atoms): from 21 s (9 k-points) to 97 s (9 k-points, spin-polarised) on 16 vCPUs (Intel Xeon), summing to 11 min.", "r²SCAN single point, 2 runs (8 atoms): 5 s (72 k-points) and 6 s (128 k-points) on 4 vCPUs (Intel Xeon).", "Together these used 4.3 vCPU-hours.", "Its runs, timed or not, include those on the perfect crystal, but not any shared ones behind its element's energy."]}}